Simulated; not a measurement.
{"formula": "Sc5Ga3", "space_group": "C2/m", "property": "surface energy and work function", "of": {"face": "(1 3 -2)", "termination": "Sc, with ScGa at 0.10 Å beneath it as cut"}, "method": {"name": "r²SCAN on a slab", "program": "dft", "known_error": "In our r²SCAN tests on four faces of Fe and Ni, work functions were 0.25 to 1.0 eV too low, and Fe's mean surface energy matched measurement; other magnets' are untested."}, "notes": ["The slab was started in the crystal's magnetic order, and no other was tried at the face.", "The surface stress is rough: in our test on one face of a metal, it went from 0.8 to 1.9 N/m with the mesh and the thickness.", "The slab is bare and stoichiometric. A learned potential (PET-OMat) chose its cut and starting positions, from which r²SCAN relaxed it, with its middle held. A reconstruction may have been missed, and no other thickness was tried."], "caution": "The crystal's structure or ground state is in some doubt; see the notes after the results.", "structure": {"cell": {"a": 8.053, "b": 13.935, "c": 5.958, "beta": 91.52}, "sites": [["Sc", "4g", 0, 0.1499, 0], ["Sc", "4h", 0, 0.1825, 0.5], ["Sc", "4i", 0.2667, 0, 0.2634], ["Sc", "8j", 0.1236, 0.3798, 0.2415], ["Ga", "4i", 0.0943, 0, 0.6961], ["Ga", "8j", 0.2, 0.2989, 0.783]], "relaxed_in": "r²SCAN", "starting_structure": "a calculated one from the Materials Project", "slab": {"atoms": 80, "thickness_A": 12.0, "surface_cell": {"a": 9.95, "b": 13.94, "gamma": 89.2}}}, "values": {"surface_energy_J_per_m2": 1.33, "work_function_eV": 3.49, "tensile_surface_stress_averaged_over_directions_N_per_m": 0.5, "outer_atoms_move_out_from_slab_middle_A": {"Sc": -0.35}}, "ground_state": {"method": "r²SCAN", "program": "dft", "energy_above_hull_meV_per_atom": 9, "magnetic_order": "ferromagnetic", "kind_of_order_is_decided_in_this_method": false}, "notes_on_the_results": {"notes": ["The cut breaks 21.6 Sc–Ga (2.81 to 3.62 Å), 21.6 Sc–Sc (3.01 to 3.64 Å) and 1.4 Ga–Ga (2.75 to 3.01 Å) bonds per nm², for the two new faces together.", "The remaining notes are on the crystal's structure and ground state.", "The magnetic order is undecided, since a rougher run with opposed spins, which are slight within the atomic spheres, ended near or below parallel spins and wasn't followed up. DFT often gives a metal weak moments that the real one lacks, so this one's may not be real."]}, "run_times": {"this_property": ["The learned potential PET-OMat, first guess at the structure, which DFT may not use (16 atoms): 8 s on 4 vCPUs (Intel Xeon).", "The learned potential PET-OMat, screening and relaxations of candidate slabs, 4 runs (at most 96 atoms): from 50 s (1 face) to 4.4 min (15 faces) on 16 vCPUs (Intel Xeon), summing to 7.5 min.", "r²SCAN relaxation in a fixed cell, 3 runs (spin-polarised, cell with vacuum, 5 steps): from 3.3 min (32 atoms, 35 k-points) to 11 min (80 atoms, 12 k-points) on 16 vCPUs (AMD EPYC), summing to 21 min.", "r²SCAN single point, 8 runs (spin-polarised): from 3.2 min (32 atoms, 70 k-points, cell with vacuum) to 30 min (16 atoms, 648 k-points) on 16 vCPUs (AMD EPYC), summing to 73 min.", "Together these used 27 vCPU-hours.", "These runs were for 3 cuts of its faces together."]}}